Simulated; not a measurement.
{"material": "amorphous SiO₂/largely crystalline HfO₂ with an oxide layer of 75% Ra and 25% Y", "family": "dipole layers between amorphous silica and largely crystalline hafnia", "design": {"dopant": "Ra", "codopant": "Y", "share": 25}, "added_cations_1e14_per_cm2": {"Ra": 5.44, "Y": 1.81}, "method": "Learned potentials made this structure. NEP89 quenched the two films, and PET-MAD relaxed them, and then, with every mass set to 25 u, melted the middle of the stack at 5000 K, held it at 3200 K for 4.5 ps, cooled it to 1400 K in 9 ps and then to 100 K, and relaxed it. r²SCAN at 500 eV (PAW, Γ point, dipole correction) then relaxed it for up to 12 steps, towards 0.12 eV/Å. Atoms tagged 0 stayed where the potentials put them, and those tagged 2 moved as one body. The undoped stacks' and crystalline oxides' values were calculated beforehand in the DFT code, with the same PAW files. A threshold shift is the vacuum step of a blank, which is the same stack with a layer of HfO₂, less this stack's.", "check_against_measurements": "This method missed its check: for six elements, differences between mean shifts were 0.32 V off, where 0.25 was allowed and predicting no change gives 0.44. That supports a large change's direction, and not its size. The other quantities are unchecked. No measured shift was compared for Ra. Measured with Y alone, in other stacks: −0.14 V for 0.1 nm of its oxide, and −0.22 V for 0.7 nm (Zheng et al., IEEE Transactions on Electron Devices, 2022).", "limits": "There is no silicon channel, gate metal or fixed charge, and the layer was put at the interface by hand. The potentials have no explicit long-range electrostatics. PET-MAD's energies favour large dipoles more than r²SCAN's do, so it probably exaggerates differences between layers. The slab's free faces can set its gap. The melt's height is fixed by an assumed volume for each oxide, which the added thickness mostly repeats.", "note": "This is one small glass. Its step scatters from glass to glass by 0.6 to 1.2 V, depending on the layer, so only the mean of many is a prediction. A state's shares are as the DFT code divides it among the atoms, and another division would give other shares.", "zero_of_the_shifts": "The blank only adds HfO₂ to HfO₂, which should shift nothing, yet its vacuum step lies 0.26 ± 0.05 V from that of the stack with no layer, for an unknown cause. So the zero of these shifts is unsure by about that much, and those from the blank were mostly more negative than the measured ones.", "threshold_shift_of_all_cells_V": {"mean": -0.952, "standard_error": 0.089, "cells": 128, "mean_from_the_stack_with_no_layer": -0.687}, "r2SCAN": {"vacuum_step_hafnia_less_silica_eV": -1.253, "slab_gap_eV": 3.907, "highest_filled_state_shares": {"O": 0.9, "Si": 0.01, "Hf": 0.01, "Ra": 0.06, "Y": 0.02}, "lowest_empty_state_shares": {"O": 0.39, "Si": 0.0, "Hf": 0.61, "Ra": 0.0, "Y": 0.0}, "threshold_shift_V": -0.117, "largest_force_left_eV_per_angstrom": 0.109, "dopants": {"Ra": {"effective_coordination_number": 6.4, "oxygen_bond_angstrom": 2.831, "share_of_its_oxygens_on_Si": 0.4, "share_of_its_oxygens_on_Hf": 0.57}, "Y": {"effective_coordination_number": 4.48, "oxygen_bond_angstrom": 2.252, "share_of_its_oxygens_on_Si": 0.33, "share_of_its_oxygens_on_Hf": 0.44}}, "Si_O_Si_bridges": 45, "oxygens_on_one_Si": 6, "O_O_bonds": 0}, "structure_from_the_learned_potentials": {"cell_angstrom": [10.5, 10.5, 30.0], "elements": "O O Si O O O O Si Si O O Si O O O Si O O Si Si Si O O Si O O O Si O O Si Si O O O O O Si Si O O O Si Si O O Si O O Si O O O O O O O O O Si O Si Si O O O O Si Si O O Si Hf O O O Hf Hf O O O Hf O Hf O Hf Hf O O Hf Hf O O O O Hf O O O O Hf Hf O Hf Hf O O O O O O O O O Hf Hf Hf Hf O O O O O Hf O O Hf O O O O Hf O O O Hf Hf O O O Hf O O O Ra Ra O O O Y Ra O Ra Ra O Y Ra O O O O", "tags": "10001011101011000110110111110011001110110101000100010101111001010000100011221212111121222222212221121212211211221112122212211111111212221122122111111111111111111", "positions_angstrom": [[9.616, 0.445, 11.655], [0.514, 7.755, 8.142], [7.578, 5.099, 6.18], [5.448, 2.96, 7.534], [8.212, 8.866, 9.907], [6.96, 9.418, 5.963], [8.207, 6.718, 11.71], [1.067, 2.552, 11.002], [2.719, 0.476, 9.655], [1.35, 4.02, 5.596], [10.441, 7.216, 13.968], [0.034, 3.964, 6.58], [1.366, 1.296, 10.012], [2.95, 0.682, 13.895], [3.249, 5.728, 5.826], [6.077, 6.374, 8.434], [7.47, 6.648, 5.606], [9.704, 6.426, 9.722], [9.202, 1.285, 10.31], [3.808, 7.034, 6.59], [5.146, 5.011, 10.781], [4.758, 3.781, 9.828], [5.039, 7.69, 5.761], [8.729, 0.186, 13.01], [10.259, 8.297, 11.49], [7.595, 1.03, 10.448], [5.87, 9.535, 10.651], [6.946, 6.233, 12.619], [6.71, 7.757, 7.867], [0.316, 5.029, 7.772], [7.086, 10.132, 9.727], [3.06, 10.111, 12.729], [4.504, 6.445, 7.964], [2.979, 3.756, 7.667], [1.299, 2.526, 12.579], [3.156, 10.486, 11.148], [9.922, 2.733, 10.626], [4.164, 3.02, 8.491], [9.059, 7.621, 10.629], [9.812, 9.644, 13.75], [4.05, 3.232, 5.343], [1.945, 6.184, 9.579], [5.555, 2.891, 5.928], [0.246, 8.493, 13.017], [9.461, 0.794, 8.774], [3.743, 1.508, 8.9], [9.966, 0.881, 7.244], [4.574, 9.498, 12.99], [0.534, 10.145, 6.932], [2.902, 4.169, 6.076], [2.411, 9.718, 8.671], [5.998, 6.161, 10.002], [6.595, 4.036, 5.416], [6.143, 4.882, 12.069], [0.008, 2.388, 6.968], [7.313, 9.809, 12.831], [5.938, 7.512, 12.554], [1.29, 5.716, 12.149], [1.856, 8.94, 12.968], [0.559, 6.25, 8.782], [9.084, 4.483, 6.014], [5.959, 9.116, 12.232], [1.488, 8.949, 7.586], [3.737, 5.547, 11.384], [8.576, 0.774, 6.434], [6.12, 1.372, 5.753], [6.996, 5.216, 7.715], [7.029, 0.372, 6.689], [2.17, 5.302, 10.919], [2.605, 8.134, 6.7], [6.599, 0.377, 8.313], [6.583, 7.89, 6.242], [9.826, 0.148, 20.456], [3.469, 0.367, 18.686], [6.601, 5.58, 24.649], [1.682, 0.332, 22.843], [4.112, 4.002, 20.432], [2.793, 9.079, 23.125], [10.415, 7.295, 16.846], [9.459, 3.83, 22.644], [8.606, 2.08, 20.859], [9.092, 6.807, 15.502], [8.466, 3.95, 18.93], [9.738, 3.971, 20.552], [4.159, 2.082, 24.613], [9.361, 7.281, 20.526], [0.207, 0.328, 24.23], [4.212, 0.333, 22.649], [9.408, 2.082, 24.604], [2.796, 2.082, 23.134], [8.043, 5.579, 23.121], [9.406, 5.584, 24.6], [6.603, 9.075, 24.649], [5.954, 3.497, 19.586], [1.35, 2.08, 24.657], [5.458, 0.326, 24.234], [4.21, 3.829, 22.65], [8.452, 0.251, 18.963], [6.03, 0.76, 19.82], [6.928, 3.827, 22.842], [4.185, 7.313, 20.539], [5.456, 7.327, 24.227], [4.414, 8.084, 15.774], [5.457, 3.828, 24.235], [8.045, 2.079, 23.127], [0.684, 0.519, 19.061], [0.019, 5.789, 19.958], [1.679, 3.83, 22.844], [8.98, 4.869, 15.886], [8.191, 5.517, 21.029], [9.457, 7.328, 22.638], [6.929, 0.328, 22.84], [1.607, 4.579, 14.939], [7.718, 7.372, 19.169], [7.352, 2.134, 19.08], [0.204, 3.83, 24.232], [2.147, 1.941, 18.711], [2.793, 5.581, 23.127], [1.349, 5.582, 24.651], [9.461, 0.333, 22.642], [5.482, 8.944, 20.759], [4.207, 7.327, 22.643], [6.602, 2.076, 24.653], [4.222, 0.172, 20.542], [0.671, 3.027, 19.698], [5.459, 5.732, 20.512], [6.94, 9.355, 19.505], [8.304, 9.18, 21.04], [7.584, 7.975, 15.928], [2.97, 5.65, 20.966], [2.005, 2.003, 16.73], [0.204, 7.329, 24.224], [0.12, 8.772, 20.198], [1.676, 7.33, 22.832], [4.159, 9.078, 24.599], [8.043, 9.078, 23.119], [5.808, 7.614, 16.963], [4.78, 3.193, 15.177], [6.927, 7.329, 22.832], [1.351, 9.076, 24.649], [6.968, 5.364, 19.284], [9.408, 9.08, 24.595], [4.158, 5.582, 24.605], [3.284, 2.042, 20.888], [1.821, 8.663, 18.218], [3.113, 6.541, 14.054], [3.174, 3.707, 18.76], [6.328, 5.581, 17.328], [8.476, 1.376, 14.035], [2.625, 2.744, 14.684], [0.672, 4.732, 17.38], [2.965, 9.046, 20.93], [4.79, 0.501, 16.053], [9.907, 4.289, 13.215], [6.311, 9.47, 17.62], [6.719, 3.993, 15.821], [8.965, 0.036, 16.324], [7.414, 5.782, 14.081], [7.159, 2.144, 17.077], [1.917, 3.784, 10.382], [4.439, 7.536, 18.582]]}, "structure_after_r2SCAN": {"cell_angstrom": [10.5, 10.5, 30.0], "elements": "O O Si O O O O Si Si O O Si O O O Si O O Si Si Si O O Si O O O Si O O Si Si O O O O O Si Si O O O Si Si O O Si O O Si O O O O O O O O O Si O Si Si O O O O Si Si O O Si Hf O O O Hf Hf O O O Hf O Hf O Hf Hf O O Hf Hf O O O O Hf O O O O Hf Hf O Hf Hf O O O O O O O O O Hf Hf Hf Hf O O O O O Hf O O Hf O O O O Hf O O O Hf Hf O O O Hf O O O Ra Ra O O O Y Ra O Ra Ra O Y Ra O O O O", "tags": "10001011101011000110110111110011001110110101000100010101111001010000100011221212111121222222212221121212211211221112122212211111111212221122122111111111111111111", "positions_angstrom": [[9.626, 0.409, 11.612], [0.514, 7.755, 8.142], [7.578, 5.099, 6.18], [5.448, 2.96, 7.534], [8.228, 8.869, 9.879], [6.96, 9.418, 5.963], [8.217, 6.725, 11.681], [1.064, 2.565, 10.971], [2.709, 0.484, 9.652], [1.35, 4.02, 5.596], [10.481, 7.224, 13.922], [0.034, 3.964, 6.58], [1.355, 1.308, 9.972], [3.026, 0.728, 13.88], [3.249, 5.728, 5.826], [6.077, 6.374, 8.434], [7.47, 6.648, 5.606], [9.697, 6.427, 9.692], [9.202, 1.288, 10.308], [3.808, 7.034, 6.59], [5.17, 4.996, 10.771], [4.786, 3.763, 9.819], [5.039, 7.69, 5.761], [8.724, 0.169, 12.963], [10.285, 8.3, 11.448], [7.592, 1.031, 10.441], [5.87, 9.5, 10.619], [6.977, 6.208, 12.595], [6.71, 7.757, 7.867], [0.316, 5.029, 7.772], [7.093, 10.125, 9.727], [3.076, 10.147, 12.723], [4.504, 6.445, 7.964], [2.979, 3.756, 7.667], [1.358, 2.533, 12.529], [3.16, 10.522, 11.139], [9.913, 2.735, 10.626], [4.164, 3.02, 8.491], [9.072, 7.626, 10.611], [9.792, 9.629, 13.717], [4.05, 3.232, 5.343], [1.966, 6.186, 9.536], [5.555, 2.891, 5.928], [0.257, 8.507, 12.981], [9.461, 0.794, 8.774], [3.743, 1.508, 8.9], [9.966, 0.881, 7.244], [4.558, 9.448, 12.937], [0.534, 10.145, 6.932], [2.902, 4.169, 6.076], [2.411, 9.718, 8.671], [5.997, 6.165, 9.994], [6.595, 4.036, 5.416], [6.178, 4.859, 12.037], [0.008, 2.388, 6.968], [7.32, 9.777, 12.769], [5.946, 7.474, 12.548], [1.307, 5.733, 12.088], [1.849, 9.004, 12.956], [0.559, 6.25, 8.782], [9.084, 4.483, 6.014], [5.956, 9.079, 12.205], [1.488, 8.949, 7.586], [3.751, 5.518, 11.345], [8.576, 0.774, 6.434], [6.12, 1.372, 5.753], [6.996, 5.216, 7.715], [7.029, 0.372, 6.689], [2.182, 5.293, 10.874], [2.605, 8.134, 6.7], [6.599, 0.377, 8.313], [6.583, 7.89, 6.242], [10.006, 0.298, 20.378], [3.677, 0.579, 18.612], [6.841, 5.733, 24.586], [1.922, 0.485, 22.78], [4.325, 4.159, 20.37], [3.033, 9.232, 23.062], [10.333, 7.737, 16.763], [9.698, 3.984, 22.581], [8.851, 2.229, 20.797], [9.107, 6.954, 15.469], [8.63, 4.095, 18.864], [9.925, 4.142, 20.448], [4.398, 2.235, 24.55], [9.555, 7.447, 20.444], [0.446, 0.482, 24.167], [4.452, 0.486, 22.586], [9.647, 2.235, 24.541], [3.036, 2.235, 23.071], [8.282, 5.732, 23.058], [9.645, 5.738, 24.537], [6.842, 9.228, 24.586], [6.169, 3.651, 19.6], [1.589, 2.233, 24.594], [5.697, 0.479, 24.171], [4.449, 3.982, 22.587], [8.634, 0.399, 18.881], [6.246, 0.902, 19.834], [7.168, 3.98, 22.779], [4.265, 7.467, 20.445], [5.696, 7.48, 24.164], [4.366, 8.22, 15.756], [5.696, 3.981, 24.172], [8.284, 2.232, 23.064], [0.907, 0.746, 19.088], [0.2, 5.968, 19.877], [1.919, 3.983, 22.781], [9.084, 5.062, 15.97], [8.386, 5.67, 20.975], [9.696, 7.482, 22.575], [7.169, 0.481, 22.777], [1.744, 4.646, 14.858], [7.918, 7.52, 19.115], [7.53, 2.284, 19.024], [0.444, 3.983, 24.17], [2.334, 2.149, 18.607], [3.032, 5.735, 23.064], [1.588, 5.735, 24.588], [9.7, 0.487, 22.579], [5.62, 9.048, 20.589], [4.447, 7.48, 22.58], [6.841, 2.229, 24.59], [4.399, 0.331, 20.454], [0.862, 3.302, 19.506], [5.613, 5.939, 20.381], [7.131, 9.504, 19.438], [8.484, 9.33, 20.996], [7.502, 8.037, 15.784], [3.151, 5.773, 20.943], [2.18, 2.161, 16.653], [0.444, 7.482, 24.162], [0.277, 8.934, 20.051], [1.915, 7.483, 22.77], [4.399, 9.231, 24.536], [8.282, 9.232, 23.056], [5.773, 7.738, 16.912], [4.897, 3.375, 15.09], [7.166, 7.482, 22.769], [1.59, 9.23, 24.586], [7.149, 5.527, 19.214], [9.648, 9.233, 24.532], [4.397, 5.735, 24.542], [3.48, 2.208, 20.849], [1.956, 8.965, 17.993], [3.185, 6.632, 13.904], [3.421, 3.887, 18.686], [6.378, 5.731, 17.322], [8.472, 1.382, 13.948], [2.766, 2.855, 14.59], [0.998, 5.089, 17.329], [3.134, 9.224, 20.888], [4.931, 0.698, 16.022], [9.987, 4.31, 13.319], [6.369, 9.539, 17.609], [6.802, 4.146, 15.797], [8.924, -0.016, 16.257], [7.475, 5.753, 14.043], [7.216, 2.294, 17.06], [1.914, 3.786, 10.32], [4.341, 7.61, 18.49]]}, "run_times": ["melt and quench of 2 cells with the learned potential PET-MAD, 64 runs (161 atoms): 4,298 to 8,013 s each on 4 vCPUs (AMD EPYC).", "r²SCAN relaxation, 128 runs (161 atoms): 317 to 2,439 s each on 16 vCPUs (AMD EPYC, Intel Xeon).", "HSE06 single point, 4 runs (161 atoms): 705 to 939 s each on 16 vCPUs (AMD EPYC, Intel Xeon)."]}